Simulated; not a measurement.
{"formula": "LuNiSi3", "space_group": "Cmmm", "property": "sound speeds, the Debye temperature, and rough estimates of the thermal conductivity", "method": {"name": "Christoffel's equation for sound, starting from the crystal as relaxed in PBE+D3", "program": "dft", "run_in": "PBE+D3", "by_quantity": ["Debye temperature, longitudinal speed of sound, transverse speed of sound: PBE+D3, from the elastic constants"], "in_general": "The elastic constants, from strained cells in the ground state's own method, give the speeds and the Debye temperature. Cahill's model gives the conductivity of a glass, and Slack's formula a rough one for the crystal, with no scattering calculated and the anharmonicity guessed from Poisson's ratio. In our test on 51 measured crystals, with r²SCAN's elastic constants, Slack's was typically off by a factor of 2.6, either way. The ground state's own program gives the stresses. Our own scripts fit the elastic constants to them, and apply the published formulas."}, "caution": "Some of these results are doubtful; see the notes after them.", "structure": {"cell": {"a": 3.851, "b": 20.723, "c": 3.842}, "sites": [["Lu", "4i", 0, 0.1695, 0], ["Ni", "4j", 0, 0.3883, 0.5], ["Si", "4i", 0, 0.4438, 0], ["Si", "4j", 0, 0.0563, 0.5], ["Si", "4j", 0, 0.2818, 0.5]], "relaxed_in": "PBE+D3", "starting_structure": "a calculated one, made by putting other elements into a structure from the Materials Project or the Crystallography Open Database and relaxing it with the learned potential PET-OMat"}, "values": {"longitudinal_sound_speed_of_a_polycrystal_in_km/s": 6.1, "shear_sound_speed_of_a_polycrystal_in_km/s": 3.64, "Debye_mean_of_the_sound_speeds_in_km/s": 4.02, "highest_sound_speed_in_any_direction_in_km/s": 6.87, "lowest_sound_speed_in_any_direction_in_km/s": 3.47, "acoustic_impedance_of_a_polycrystal_in_MRayl": 42.0, "Debye_temperature_from_the_elastic_constants_in_K": 482, "least_lattice_thermal_conductivity_at_300_K_by_Cahill's_model_in_W/(m_K)": 1.04, "lattice_thermal_conductivity_at_300_K_by_Slack's_formula_in_W/(m_K)": null}, "notes_on_the_results": {"notes": ["Sound, from the elastic constants by the DFT code's PBE+D3: in a polycrystal 6.10 km/s lengthwise and 3.64 in shear, from a bulk modulus of 135 GPa, a shear modulus of 91.3 GPa and a density of 6.89 g/cm³. Its acoustic impedance is 42.0 MRayl.", "The three waves' speeds in km/s are 6.07, 3.72 and 3.52 along a; 6.87, 3.72 and 3.47 along b; 5.71, 3.52 and 3.47 along c. Over all directions they range from 3.47 to 6.87.", "Debye temperature: 482 K, from a mean speed of 4.02 km/s, which is over the single crystal's directions and weights the slowest waves most.", "Cahill's model gives 1.04 W/(m K) at 300 K for the conductivity that its lattice would have as a glass, which is roughly the least that it could have.", "In PBE+D3 it is a metal, whose electrons carry and scatter heat, so Slack's estimate is left out.", "A strain moves atoms by up to 0.07 Å, so a constant may depend on the strain's size."]}, "run_times": {"this_calculation": ["PBE+D3 relaxation in a fixed cell for the elastic constants, 7 runs (10 atoms, 18×18×18 k-mesh): from 1.8 min (4 steps) to 11 min (7 steps) on 16 vCPUs, summing to 42 min.", "PBE+D3 single point for the elastic constants (10 atoms, 18×18×18 k-mesh): 38 s on 16 vCPUs (AMD EPYC).", "Together these used 11 vCPU-hours."]}}